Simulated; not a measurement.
{"property": "hyperfine couplings of a paramagnetic defect, as ESR and ENDOR would see them", "host": "bixbyite Y₂O₃", "formula": "Y2O3", "defect": "F on a site of O next to Hf on a site of Y", "symbol": "F_O–Hf_Y", "charge": -1, "spin_S": "1/2", "lies_on": "site 2 of Y's 2 kinds (6 O at a mean 2.28 Å in the crystal)", "method": "Every coupling is calculated by DFT, and not measured, in the plane-wave PAW program VASP 6.6.1 (a patched build), with the tensors as in Szász, Hornos, Marsman and Gali (Phys. Rev. B 88, 075202). Each is under its method's name: the screened hybrid HSE06; DD-PBE0, an unscreened hybrid with a share of 1/ε∞ = 0.267 of exact exchange (with ε∞ from r²SCAN in our DFT code); the meta-GGA r²SCAN; or the GGA PBEsol. With less exact exchange a trapped carrier tends to spread further. The cell has 160 sites, on r²SCAN's lattice from our DFT code, with the Γ point alone, a cutoff of 400 eV and the PAW files F, Hf_sv, O and Y_sv. The starting structure and the spin came from an earlier search over sites, shapes and spins, in r²SCAN and HSE06 in our DFT code. HSE06 relaxed it at that spin, aiming at forces under 0.05 eV/Å. Each method was then made self-consistent at that one structure and spin, from HSE06's orbitals. The contact term includes VASP's perturbative term for the core's polarisation at F and O, which VASP finds with a GGA's potential in every method. It leaves out the frozen core's polarisation at Hf and Y. No quadrupole coupling is given for Hf, as the field gradient there depends too much on the PAW file or on spin–orbit coupling. The calculation is scalar-relativistic, with no spin–orbit coupling, and so has no g shift and no orbital term. It has no vibrations either. Nuclear spins, moments and abundances are from EasySpin's table, after Stone (IAEA INDC(NDS)-0658 and 0650).", "lab_check": "Couplings of a host's own d metal, or of a guest like it, with spin in its d shell are hardly checked, and may be as poor as those of other transition metals. For transition-metal guests' own nuclei, the method missed its check against 28 measured couplings: HSE06's median error in a coupling's size was 39%, with 8 within 30%. DD-PBE0's was 39%, r²SCAN's 51% and PBEsol's 48%. Even the 16 d³ and d⁵ ions of V to Fe, which have little orbital moment, were all too small in size in HSE06, by 30 to 57%. The 5 d⁷ and d⁸ ions of Co, Ni and Cu, whose orbital term is left out, were all too large, by 15 to 216%. For nuclei other than transition-metal guests' own, the method passed its check against 73 measured couplings of 45 centres: HSE06's median error in a coupling's size was 7%, with 65 within 30%. DD-PBE0's was 7%, r²SCAN's 10% and PBEsol's 19%. HSE06's median error in 16 measured quadrupole couplings' sizes was 8%, and 58 of 71 centres had the point group of their source's model. Signs weren't checked, and many of the measured values were read from abstracts or from others' tables. Another 8 measured centres have no finished calculation.", "known_error": "In tests in HSE06 on a few centres, the largest coupling of the atom with the most spin changed by up to 7% in a cell twice as large (5 centres, in SiC, AlN, Si₃N₄ and HfO₂), by up to 3% with a higher cutoff and finer grids (9 centres), and by under 1% when relaxed further (10). In the first two of those tests, weaker couplings changed by up to 11% and 6%. All of those were at the Γ point. For five more centres in smaller cells of InGaZnO₄, In₂O₃ and ZnO, three of them at a mean-value point, the higher cutoff and finer grids changed none by over 4%. In narrower gaps the spin reaches further, and the errors are larger: for Se⁺ in Si, in PBEsol, 512 sites on a mesh changed the nearest Si's coupling by about 20%, and a weaker one by over a factor of two. Each PAW file was tested on a few small radicals or free ions, against all-electron X2C in PySCF in the same functional, with the coupling's operator by our own code. Each isotope below has VASP's error in a for the worst test with s-like spin, and for the worst with pure p or d spin, whose a comes from polarisation alone, where there was such a test. Those errors are percentages of the all-electron HSE06 value, and a positive one lies on the side away from zero. With p or d spin, much of r²SCAN's and PBEsol's difference from HSE06 in a is this error in the core's treatment, so b and the atoms' spins compare the functionals more fairly. The field gradients weren't tested in that way. Quadrupole couplings of B, Zn, Ga, Ge and In may be somewhat off. Searching 61 defects again, with three times the random moves, found a lower state at 7 of their 183 stable charges (4%).", "definitions": "Couplings are for H = S·A·I, with the state's whole spin S, and include the sign of the isotope's magnetic moment. The isotropic part a is the contact term. The axial part b is half of the dipolar principal value of largest size, so an axial tensor has a + 2b along its axis and a − b across it. At g = 2, 28.0 MHz splits a line by 1 mT. Vzz is the electric field gradient's principal value of largest size, and η is |Vxx − Vyy|/|Vzz|. In the methods other than HSE06, b and Vzz are from the principal values whose axes lie nearest to HSE06's. An atom's spin is the net spin, in electrons, of all the space that is nearer to it than to any other atom, so a vacancy's is shared among its neighbours. The parts by angular momentum are those within its PAW sphere, which misses much of a diffuse orbital and can take in some of a neighbour's. Places are in Å from the defect's middle. They and the axes are in the Cartesian frame of the primitive cell below. A small v is a vacancy.", "notes": ["Spin lies in the d shell of Y. Except in high-spin d⁵ and octahedral d³, the missing orbital term can change its couplings by up to a factor of three, or even their sign."], "structure_in_HSE06": {"in_words": "One F lies 0.36 Å from a 4-fold site of O, with 3 Y at 2.26 to 2.38 Å and 2 O at 2.81 to 2.84 Å. One Hf lies 0.54 Å from a 6-fold site of Y, with 5 O at 2.05 to 2.43 Å. Those two atoms are 3.14 Å apart.", "atoms_as_element_x_y_z_spin": ["F 0.94 -1.09 -0.62 0.00", "Hf -0.94 1.09 0.62 0.00", "O -1.45 -0.39 1.94 0.00", "O 0.46 1.87 1.91 0.00", "O -1.94 2.48 -0.58 0.00", "O -1.92 -0.30 -0.71 0.04", "Y 2.53 -1.92 0.76 0.00", "Y -0.71 -1.76 -2.11 0.20", "Y 2.09 0.50 -1.96 0.00", "O 0.81 1.98 -0.82 0.00", "O 3.65 -0.36 -0.55 0.00", "O 0.56 -0.32 -3.33 0.04", "O 0.85 -2.89 1.85 0.00", "O 3.28 -3.25 -0.90 0.00"]}, "spin_on_all_atoms_by_element": {"HSE06": {"F": 0.0, "Hf": 0.0, "O": 0.37, "Y": 0.62}, "DD-PBE0": {"F": 0.0, "Hf": 0.0, "O": 0.37, "Y": 0.62}, "r²SCAN": {"F": 0.0, "Hf": 0.0, "O": 0.37, "Y": 0.62}, "PBEsol": {"F": 0.01, "Hf": 0.01, "O": 0.37, "Y": 0.62}}, "isotopes": {"¹⁹F": {"I": "1/2", "γ/2π_MHz/T": 40.078, "natural_abundance_percent": 100.0, "tests_on_radicals": {"with s-like spin": {"all_electron_a_in_HSE06_MHz": 999, "VASP's_error_percent": {"HSE06": -1, "r²SCAN": 7, "PBEsol": 0}}, "with pure p spin": {"all_electron_a_in_HSE06_MHz": 153, "VASP's_error_percent": {"HSE06": 32, "r²SCAN": 205, "PBEsol": 59}}, "VASP's_error_in_b_in_HSE06_percent": 1}}, "¹⁷⁷Hf": {"I": "7/2", "γ/2π_MHz/T": 1.728, "Q_barn": 3.37, "natural_abundance_percent": 18.6, "tests_on_radicals": {"with pure d spin": "none", "with s-like spin": {"all_electron_a_in_HSE06_MHz": 511, "VASP's_error_percent": {"HSE06": 10, "r²SCAN": 10, "PBEsol": 12}}, "VASP's_error_in_b_in_HSE06_percent": -7}}, "⁸⁹Y": {"I": "1/2", "γ/2π_MHz/T": -2.095, "natural_abundance_percent": 100.0, "tests_on_radicals": {"with pure d spin": "none", "with s-like spin": {"all_electron_a_in_HSE06_MHz": -782, "VASP's_error_percent": {"HSE06": 3, "r²SCAN": 4, "PBEsol": 3}}, "VASP's_error_in_b_in_HSE06_percent": 8}}, "¹⁷O": {"I": "5/2", "γ/2π_MHz/T": -5.774, "Q_barn": -0.0256, "natural_abundance_percent": 0.038, "tests_on_radicals": {"with s-like spin": {"all_electron_a_in_HSE06_MHz": -275, "VASP's_error_percent": {"HSE06": 3, "r²SCAN": 15, "PBEsol": 6}}, "with pure p spin": {"all_electron_a_in_HSE06_MHz": -58.8, "VASP's_error_percent": {"HSE06": 5, "r²SCAN": 69, "PBEsol": 19}}, "VASP's_error_in_b_in_HSE06_percent": 2}}}, "about_the_shells": "No symmetry was imposed on the runs. The approximate point group has those of the crystal's operations that keep the nearby atoms within 0.07 Å (0.2 Å in a flexible network, if its bonds match), and the main spins and their couplings within 15%, in HSE06 or on a mesh if one was run. Spins and tensors are averaged over it, since the supercell and its k-point often have less symmetry than the defect. Where they split like nuclei by more than that, the group found is too low. A shell is the nuclei of one element that lie about as far from the defect's middle and whose principal values match within about 5% of the largest, by symmetry or by chance. Its values are their mean, and its place, neighbours and axis are those of one of them. Only the defect's own atoms, those with the most spin and the most strongly coupled are given, and none that lies nearly as close to the defect's image in the next cell. The values are for one frozen structure, whose spin can be gathered on fewer atoms than ESR finds. A real centre that hops or tunnels between like distortions shows their average, and one on another of the host's sites may differ.", "approximate_point_group": "C1", "shells": [{"nucleus": "¹⁹F", "count": 1, "role": "the defect's own", "place_Å": "0.94 -1.09 -0.62", "from_the_nearest_atom_with_the_most_spin_Å": 2.32, "neighbours": "3 Y at 2.26 to 2.38 Å", "spin_on_each_atom": {"HSE06": 0.004, "DD-PBE0": 0.004, "r²SCAN": 0.004, "PBEsol": 0.005}, "spin_in_its_sphere_in_HSE06": {"p": 0.001}, "isotropic_a_MHz": {"HSE06": 9.85, "DD-PBE0": 9.61, "r²SCAN": 12.2, "PBEsol": 12.0}, "core's_part_of_a_in_HSE06_MHz": -1.13, "axial_b_MHz": {"HSE06": 2.04, "DD-PBE0": 1.98, "r²SCAN": 2.57, "PBEsol": 2.61}, "principal_values_in_HSE06_MHz": [13.9, 9.02, 6.59], "axis_of_b_in_HSE06": "0.16 0.98 0.12"}, {"nucleus": "¹⁷⁷Hf", "count": 1, "role": "the defect's own", "place_Å": "-0.94 1.09 0.62", "from_the_nearest_atom_with_the_most_spin_Å": 3.96, "neighbours": "5 O at 2.05 to 2.43 Å", "spin_on_each_atom": {"HSE06": 0.003, "DD-PBE0": 0.003, "r²SCAN": 0.004, "PBEsol": 0.007}, "spin_in_its_sphere_in_HSE06": {"d": 0.002}, "isotropic_a_MHz": {"HSE06": 0.55, "DD-PBE0": 0.6, "r²SCAN": 0.69, "PBEsol": -0.23}, "axial_b_MHz": {"HSE06": 0.18, "DD-PBE0": 0.18, "r²SCAN": 0.2, "PBEsol": 0.34}, "principal_values_in_HSE06_MHz": [0.91, 0.45, 0.28], "axis_of_b_in_HSE06": "0.03 0.61 0.80"}, {"nucleus": "⁸⁹Y", "count": 1, "role": "the one with the most spin in HSE06", "place_Å": "-0.71 -1.76 -2.11", "neighbours": "5 O at 2.22 to 2.36 Å and 1 F at 2.32 Å", "spin_on_each_atom": {"HSE06": 0.204, "DD-PBE0": 0.203, "r²SCAN": 0.203, "PBEsol": 0.193}, "spin_in_its_sphere_in_HSE06": {"s": 0.013, "p": 0.026, "d": 0.105, "f": 0.003}, "isotropic_a_MHz": {"HSE06": -53.5, "DD-PBE0": -53.7, "r²SCAN": -50.3, "PBEsol": -54.9}, "axial_b_MHz": {"HSE06": -2.97, "DD-PBE0": -3.03, "r²SCAN": -2.97, "PBEsol": -2.81}, "principal_values_in_HSE06_MHz": [-59.4, -50.8, -50.2], "axis_of_b_in_HSE06": "0.64 -0.56 0.52"}, {"nucleus": "⁸⁹Y", "count": 1, "place_Å": "-3.14 1.12 -2.05", "from_the_nearest_atom_with_the_most_spin_Å": 3.77, "neighbours": "6 O at 2.24 to 2.39 Å", "spin_on_each_atom": {"HSE06": 0.146, "DD-PBE0": 0.146, "r²SCAN": 0.144, "PBEsol": 0.139}, "spin_in_its_sphere_in_HSE06": {"s": 0.006, "p": 0.022, "d": 0.067, "f": 0.004}, "isotropic_a_MHz": {"HSE06": -26.8, "DD-PBE0": -27.1, "r²SCAN": -23.9, "PBEsol": -27.7}, "axial_b_MHz": {"HSE06": -3.03, "DD-PBE0": -3.08, "r²SCAN": -3.22, "PBEsol": -2.85}, "principal_values_in_HSE06_MHz": [-32.9, -24.3, -23.3], "axis_of_b_in_HSE06": "-0.53 0.55 0.65"}, {"nucleus": "⁸⁹Y", "count": 1, "place_Å": "-3.52 -1.76 -4.53", "from_the_nearest_atom_with_the_most_spin_Å": 3.71, "neighbours": "6 O at 2.24 to 2.38 Å", "spin_on_each_atom": {"HSE06": 0.133, "DD-PBE0": 0.133, "r²SCAN": 0.13, "PBEsol": 0.125}, "spin_in_its_sphere_in_HSE06": {"s": 0.005, "p": 0.021, "d": 0.061, "f": 0.005}, "isotropic_a_MHz": {"HSE06": -21.3, "DD-PBE0": -21.5, "r²SCAN": -18.3, "PBEsol": -22.1}, "axial_b_MHz": {"HSE06": -2.93, "DD-PBE0": -2.98, "r²SCAN": -3.09, "PBEsol": -2.73}, "principal_values_in_HSE06_MHz": [-27.1, -18.8, -17.9], "axis_of_b_in_HSE06": "0.50 0.68 0.54"}, {"nucleus": "¹⁷O", "count": 1, "place_Å": "-4.47 -0.45 -2.93", "from_the_nearest_atom_with_the_most_spin_Å": 4.07, "neighbours": "4 Y at 2.22 to 2.30 Å", "spin_on_each_atom": {"HSE06": 0.07, "DD-PBE0": 0.071, "r²SCAN": 0.069, "PBEsol": 0.064}, "spin_in_its_sphere_in_HSE06": {"s": 0.002, "p": 0.015}, "isotropic_a_MHz": {"HSE06": -17.3, "DD-PBE0": -17.8, "r²SCAN": -19.4, "PBEsol": -14.4}, "core's_part_of_a_in_HSE06_MHz": 2.36, "axial_b_MHz": {"HSE06": -3.78, "DD-PBE0": -3.88, "r²SCAN": -4.16, "PBEsol": -3.25}, "principal_values_in_HSE06_MHz": [-24.9, -13.8, -13.2], "axis_of_b_in_HSE06": "0.99 0.05 -0.16", "quadrupole_coupling_eQVzz/h_MHz": {"HSE06": 0.93, "DD-PBE0": 0.94, "r²SCAN": 1.0, "PBEsol": 0.93}, "η_in_HSE06": 0.79}, {"nucleus": "⁸⁹Y", "count": 1, "place_Å": "-0.64 0.75 -4.91", "from_the_nearest_atom_with_the_most_spin_Å": 3.76, "neighbours": "6 O at 2.23 to 2.36 Å", "spin_on_each_atom": {"HSE06": 0.117, "DD-PBE0": 0.117, "r²SCAN": 0.115, "PBEsol": 0.112}, "spin_in_its_sphere_in_HSE06": {"s": 0.004, "p": 0.018, "d": 0.054, "f": 0.004}, "isotropic_a_MHz": {"HSE06": -17.7, "DD-PBE0": -17.9, "r²SCAN": -14.8, "PBEsol": -18.9}, "axial_b_MHz": {"HSE06": -2.49, "DD-PBE0": -2.53, "r²SCAN": -2.64, "PBEsol": -2.35}, "principal_values_in_HSE06_MHz": [-22.7, -15.7, -14.8], "axis_of_b_in_HSE06": "0.68 0.54 -0.49"}, {"nucleus": "¹⁷O", "count": 1, "place_Å": "-1.96 -0.84 -5.87", "from_the_nearest_atom_with_the_most_spin_Å": 4.06, "neighbours": "4 Y at 2.23 to 2.28 Å", "spin_on_each_atom": {"HSE06": 0.061, "DD-PBE0": 0.062, "r²SCAN": 0.06, "PBEsol": 0.056}, "spin_in_its_sphere_in_HSE06": {"s": 0.002, "p": 0.013}, "isotropic_a_MHz": {"HSE06": -14.0, "DD-PBE0": -14.4, "r²SCAN": -15.9, "PBEsol": -11.7}, "core's_part_of_a_in_HSE06_MHz": 2.08, "axial_b_MHz": {"HSE06": -3.28, "DD-PBE0": -3.37, "r²SCAN": -3.67, "PBEsol": -2.83}, "principal_values_in_HSE06_MHz": [-20.6, -10.9, -10.6], "axis_of_b_in_HSE06": "-0.12 0.22 0.97", "quadrupole_coupling_eQVzz/h_MHz": {"HSE06": -0.82, "DD-PBE0": -0.83, "r²SCAN": -0.88, "PBEsol": -0.81}, "η_in_HSE06": 0.76}], "agreement_between_methods": {"about": "Each is against HSE06. The overlap is 1 − Σ|s − s′|/Σ(|s| + |s′|) over all atoms, and is 1 where their spins are the same. The counts and the mean are over the shells above that have a principal value of 5 MHz or more in HSE06, and the mean is of the changes' sizes, in the principal value whose axis lies nearest to that of HSE06's largest. DD-PBE0 has nearly HSE06's share of exact exchange in this host, so their agreement is little test.", "DD-PBE0": {"overlap_of_the_atoms'_spins": 1.0, "shells_with_the_same_sign_of_a": "7 of 7", "same_strongest_shell": true, "mean_change_in_the_largest_principal_value_percent": 2}, "r²SCAN": {"overlap_of_the_atoms'_spins": 0.99, "shells_with_the_same_sign_of_a": "7 of 7", "same_strongest_shell": true, "mean_change_in_the_largest_principal_value_percent": 12}, "PBEsol": {"overlap_of_the_atoms'_spins": 0.94, "shells_with_the_same_sign_of_a": "7 of 7", "same_strongest_shell": true, "mean_change_in_the_largest_principal_value_percent": 9}}, "host_crystal": {"space_group": "Ia-3", "primitive_cell_Å": ["5.3045 5.3045 5.3045", "5.3045 -5.3045 -5.3045", "-5.3045 5.3045 -5.3045"], "supercell_matrix": [[-1, 1, 0], [0, -1, 1], [1, 2, 1]], "nearest_image_Å": 15}, "run_times": ["a rough start in PBEsol or PBEsol+U, an HSE06 relaxation, and the couplings in HSE06 and then in the three other methods, in VASP (160 atoms): 6,411 s on 32 vCPUs (Intel Xeon)."]}